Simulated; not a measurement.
{"formula": "YBiOSe2", "space_group": "P4/nmm", "property": "electric field gradients and quadrupole couplings", "method": {"name": "r²SCAN+rVV10", "program": "dft", "known_error": "In our tests on 74 crystals, 83 quadrupole couplings of various elements lay typically 10% from the measured ones, and within 25% four times in five, though small ones can be far off."}, "notes": ["The gradients are for atoms at rest. Vzz is the tensor's principal value of largest size. A coupling is the size of eQVzz/h, for the isotope's tabulated quadrupole moment Q (Stone, IAEA, INDC(NDS)-0833, 2021, and for Bi arXiv:2503.19488). A site's number counts its element's sites in the structure's order. The gradients are calculated with harder PAW data than usual, which can change the gradients at elements other than Bi by about a tenth.", "Spin–orbit coupling is left out, which can move the gradients at and beside Bi. In our tests it moved some heavy elements' by next to nothing, and Bi's in Bi₂Se₃ by over half.", "The remaining notes are on the crystal's structure and ground state.", "The ground state's two gaps alone don't show whether spin–orbit coupling has inverted the bands.", "Without spin–orbit coupling, the gap in r²SCAN+rVV10 of a compound of Pb, Bi or Po can be far wider than the real one, as it is in PbTe and Bi₂Te₃.", "With spin–orbit coupling a gap in r²SCAN+rVV10 is usually too narrow, unless the bands are inverted, so it needn't be nearer the real one than the gap without."], "structure": {"origin_choice": 2, "cell": {"a": 3.99, "c": 14.658}, "sites": [["Y", "2c", 0.25, 0.25, 0.0733], ["Bi", "2c", 0.25, 0.25, 0.6404], ["O", "2a", 0.75, 0.25, 0], ["Se", "2c", 0.25, 0.25, 0.4014], ["Se", "2c", 0.25, 0.25, 0.8208]], "relaxed_in": "r²SCAN+rVV10", "starting_structure": "a calculated one from the Alexandria database"}, "values": {"sites": {"Y": {"Vzz_1e21_V_per_m2": 9.17, "asymmetry": 0.0}, "Bi": {"Vzz_1e21_V_per_m2": -33.4, "asymmetry": 0.0, "Vzz_axis": "along c (towards a neighbouring Se)", "isotope": "209Bi", "quadrupole_coupling_size_MHz": 341, "highest_NQR_line_MHz": 56.8}, "O": {"Vzz_1e21_V_per_m2": 0.155, "asymmetry": 0.0, "isotope": "17O", "quadrupole_coupling_size_MHz": 0.096, "highest_NQR_line_MHz": 0.029}, "Se1": {"Vzz_1e21_V_per_m2": -20.0, "asymmetry": 0.0}, "Se2": {"Vzz_1e21_V_per_m2": 26.0, "asymmetry": 0.0}}}, "ground_state": {"method": "r²SCAN+rVV10", "program": "dft", "energy_above_hull_meV_per_atom": 56, "magnetic_order": "none"}, "notes_on_the_results": {"notes": ["By Löwdin's projections, Bi's p orbital along the axis of Vzz holds 0.83 electrons, and the two across it 0.76 each on average. These counts move charge from anions to cations, so they compare only between sites with like neighbours, and to about 0.03 electron. In our tests an imbalance of under 0.2 electron followed the gradient poorly."]}, "run_times": {"this_property": ["r²SCAN+rVV10 single point with electric field gradients (10 atoms, 196 k-points, 800 eV cutoff): 39 s on 4 vCPUs (AMD EPYC).", "r²SCAN+rVV10 single point (10 atoms, 196 k-points): 20 s on 4 vCPUs (AMD EPYC).", "Together these used 3.9 vCPU-minutes."]}}